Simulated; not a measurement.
{"material": "ZrSSe on PtSeS", "family": "stacked monolayers of transition-metal dichalcogenides", "design": {"first": "PtSeS", "second": "ZrSSe"}, "what": "The band offsets of one monolayer on another. The barrier for an electron is the second sheet's conduction edge less the first's, and for a hole the first's valence edge less the second's. Where a sheet's two faces are of different elements, the one named last faces the other sheet. A polar sheet's free structure may be given either way up. No sheet's stability was tested. Structures are Cartesian, in Å.", "method": "Each free sheet is relaxed in r²SCAN+rVV10 within its structure type, after a rough relaxation in PBEsol. Its band edges against the vacuum are HSE06's, with r²SCAN's shift by spin–orbit coupling. A slightly strained common cell, relaxed in r²SCAN+rVV10, adds the dipole that joining makes. It stands for a twisted or incommensurate stack, on which the spacing and binding depend. The sheets' mixing of states and screening of each other are left out, as are excitons, and an alloy is one ordered cell. All is in VASP, without spin polarisation.", "check_against_measurements": {"summary": "Five measured barriers for electrons, all between dichalcogenides of Mo, W or Pt, were missed by 0.07 eV on average, and the difference between two that share a sheet by 0.13 eV, against 0.29 for predicting no change. Three are differences of excitons' energies that neglect their binding, so are probably too small (Baranowski 2017, Catanzaro 2023, Zhao 2024), one is converted from a valence offset (Li 2021, with Goryca 2019's gaps), and the only one from tunnelling spectra was missed by 0.26 eV (Zhang 2025). No polar sheet, no sheet of Zr, Hf or Pd, and no gap or binding energy was checked.", "properties": {"barrier for electrons": {"bar": "missed, with only five measured junctions and four independent changes, where it asks for six of each (their error in a change was 0.13 eV, against 0.29 for predicting none)", "least_change_taken_as_resolved": "0.3 eV"}}, "failed": {"barrier for holes": "an error in a change of 1.12 eV, against a bar of 0.35 and 1.07 for predicting no change, mostly through three doubtful measurements among nine"}}, "first": {"name": "PtSeS", "formula": "PtSeS", "structure_type": "octahedra, like CdI₂", "edges_against_the_facing_vacuum_eV": {"r2SCAN": {"valence": -6.623, "conduction": -4.838}, "HSE06": {"valence": -6.923, "conduction": -4.655}, "HSE06_with_spin_orbit_shift": {"valence": -6.786, "conduction": -4.675}}, "edges_in_this_cell's_zone": ["Γ", "0.45 Å⁻¹ from Γ"], "gap_eV": 2.111, "least_direct_gap_eV": 2.29, "vacuum_rise_from_far_to_facing_side_eV": 0.744, "before_relaxing": {"symbols": ["S", "Pt", "Se"], "cell": [[3.4463, 0.0, 0.0], [-1.72315, 2.984583, 0.0], [0.0, 0.0, 16.970596]], "positions": [[-0.0, 1.989722, 7.0], [0.0, 0.0, 8.359818], [1.72315, 0.994861, 9.970596]]}, "relaxed": {"symbols": ["S", "Pt", "Se"], "cell": [[3.606292, 0.0, 0.0], [-1.803146, 3.12314, 0.0], [0.0, 0.0, 16.576884]], "positions": [[-0.0, 2.082093, 7.0], [-0.0, 0.0, 8.224162], [1.803146, 1.041047, 9.576884]]}}, "second": {"name": "ZrSSe", "formula": "ZrSeS", "structure_type": "octahedra, like CdI₂", "edges_against_the_facing_vacuum_eV": {"r2SCAN": {"valence": -6.253, "conduction": -5.174}, "HSE06": {"valence": -6.505, "conduction": -5.016}, "HSE06_with_spin_orbit_shift": {"valence": -6.389, "conduction": -5.012}}, "edges_in_this_cell's_zone": ["Γ", "M"], "gap_eV": 1.376, "least_direct_gap_eV": 1.981, "vacuum_rise_from_far_to_facing_side_eV": 0.084, "before_relaxing": {"symbols": ["S", "Zr", "Se"], "cell": [[3.6751, 0.0, 0.0], [-1.83755, 3.18273, 0.0], [0.0, 0.0, 17.151943]], "positions": [[-0.0, 2.12182, 7.0], [0.0, 0.0, 8.450097], [1.83755, 1.06091, 10.151943]]}, "relaxed": {"symbols": ["S", "Zr", "Se"], "cell": [[3.73564, 0.0, 0.0], [-1.86782, 3.235159, 0.0], [0.0, 0.0, 17.006284]], "positions": [[-0.0, 2.156773, 7.0], [-0.0, 0.0, 8.38677], [1.86782, 1.078386, 10.006284]]}}, "alignment": "type I, with both carriers lowest in ZrSSe", "barriers_from_first_into_second_eV": {"electron": -0.347, "hole": -0.388}, "stack": {"principal_strains": [[-0.0024, -0.0024], [0.0024, 0.0024]], "spacing_A": 3.339, "rigid_binding_meV_per_A2": 14.38, "rise_of_second_sheet_by_the_dipole_eV": -0.01, "before_relaxing": {"symbols": ["S", "Pt", "Se", "S", "Pt", "Se", "S", "Pt", "Se", "S", "Pt", "Se", "S", "Pt", "Se", "S", "Pt", "Se", "S", "Pt", "Se", "S", "Pt", "Se", "S", "Pt", "Se", "S", "Pt", "Se", "S", "Pt", "Se", "S", "Pt", "Se", "S", "Pt", "Se", "S", "Zr", "Se", "S", "Zr", "Se", "S", "Zr", "Se", "S", "Zr", "Se", "S", "Zr", "Se", "S", "Zr", "Se", "S", "Zr", "Se", "S", "Zr", "Se", "S", "Zr", "Se", "S", "Zr", "Se", "S", "Zr", "Se", "S", "Zr", "Se"], "cell": [[12.97169, 0.0, 0.0], [-6.485844, 11.233813, 0.0], [0.0, 0.0, 22.922168]], "positions": [[-1.496733, 8.929441, 9.576884], [-2.993466, 10.369674, 8.352722], [-3.492377, 8.353348, 7.0], [1.995645, 8.065302, 9.576884], [0.498912, 9.505534, 8.352722], [1e-06, 7.489208, 7.0], [5.488023, 7.201162, 9.576884], [3.99129, 8.641395, 8.352722], [3.492379, 6.625069, 7.0], [8.980401, 6.337023, 9.576884], [7.483668, 7.777255, 8.352722], [6.984757, 5.76093, 7.0], [-0.498911, 5.472884, 9.576884], [-1.995644, 6.913116, 8.352722], [-2.494555, 4.89679, 7.0], [2.993467, 4.608744, 9.576884], [1.496734, 6.048976, 8.352722], [0.997823, 4.032651, 7.0], [6.485845, 3.744605, 9.576884], [4.989112, 5.184837, 8.352722], [4.490201, 3.168511, 7.0], [9.978223, 2.880465, 9.576884], [8.48149, 4.320697, 8.352722], [7.982579, 2.304372, 7.0], [0.498911, 2.016326, 9.576884], [-0.997822, 3.456558, 8.352722], [11.474957, 1.440232, 7.0], [3.991289, 1.152186, 9.576884], [2.494556, 2.592418, 8.352722], [1.995645, 0.576093, 7.0], [7.483667, 0.288047, 9.576884], [5.986934, 1.728279, 8.352722], [-0.997821, 10.945766, 7.0], [4.490201, 10.65772, 9.576884], [9.479312, 0.864139, 8.352722], [2.494557, 10.081627, 7.0], [-4.989111, 9.793581, 9.576884], [0.0, 0.0, 8.352722], [5.986935, 9.217487, 7.0], [8.957793, 0.17, 15.922168], [10.038768, 2.042302, 14.535398], [7.87682, 2.042302, 12.915884], [5.714871, 5.786906, 15.922168], [6.795846, 7.659209, 14.535398], [4.633897, 7.659209, 12.915884], [5.714871, 2.042302, 15.922168], [6.795845, 3.914604, 14.535398], [4.633897, 3.914605, 12.915884], [-0.770974, 9.531511, 15.922168], [6.795845, 0.17, 14.535398], [4.633897, 0.17, 12.915884], [2.471949, 7.659208, 15.922168], [3.552923, 9.531511, 14.535398], [1.390975, 9.531511, 12.915884], [2.471948, 3.914604, 15.922168], [3.552923, 5.786907, 14.535398], [1.390975, 5.786907, 12.915884], [2.471948, 0.17, 15.922168], [3.552923, 2.042302, 14.535398], [1.390974, 2.042302, 12.915884], [-0.770974, 5.786906, 15.922168], [0.31, 7.659209, 14.535398], [-1.851948, 7.659209, 12.915884], [-0.770974, 2.042302, 15.922168], [0.31, 3.914604, 14.535398], [-1.851948, 3.914605, 12.915884], [5.714871, 9.531511, 15.922168], [0.31, 0.17, 14.535398], [11.119742, 0.17, 12.915884], [-4.013896, 7.659208, 15.922168], [-2.932922, 9.531511, 14.535398], [-5.09487, 9.531511, 12.915884], [8.957793, 3.914604, 15.922168], [-2.932922, 5.786907, 14.535398], [7.87682, 5.786907, 12.915884]]}, "relaxed": {"symbols": ["S", "Pt", "Se", "S", "Pt", "Se", "S", "Pt", "Se", "S", "Pt", "Se", "S", "Pt", "Se", "S", "Pt", "Se", "S", "Pt", "Se", "S", "Pt", "Se", "S", "Pt", "Se", "S", "Pt", "Se", "S", "Pt", "Se", "S", "Pt", "Se", "S", "Pt", "Se", "S", "Zr", "Se", "S", "Zr", "Se", "S", "Zr", "Se", "S", "Zr", "Se", "S", "Zr", "Se", "S", "Zr", "Se", "S", "Zr", "Se", "S", "Zr", "Se", "S", "Zr", "Se", "S", "Zr", "Se", "S", "Zr", "Se", "S", "Zr", "Se"], "cell": [[12.97169, 0.0, 0.0], [-6.485844, 11.233813, 0.0], [0.0, 0.0, 22.927618]], "positions": [[-1.495069, 8.934127, 9.589143], [-2.992881, 10.370853, 8.359241], [-3.490857, 8.353732, 7.0], [1.997324, 8.061743, 9.592014], [0.499254, 9.505587, 8.361945], [0.001472, 7.489437, 7.00028], [5.493615, 7.197904, 9.583784], [3.991062, 8.640334, 8.359721], [3.491898, 6.622898, 7.001203], [8.986432, 6.340456, 9.586936], [7.484142, 7.776578, 8.358164], [6.983808, 5.759901, 7.001384], [-0.499134, 5.473595, 9.593802], [-1.994202, 6.913548, 8.361062], [-2.49511, 4.898058, 7.001868], [2.990763, 4.608265, 9.592535], [1.496405, 6.04913, 8.362044], [0.996387, 4.033423, 7.000152], [6.487112, 3.745108, 9.594658], [4.989455, 5.182726, 8.362074], [4.48979, 3.167249, 7.001798], [9.97608, 2.877636, 9.591231], [8.480579, 4.320525, 8.362976], [7.98262, 2.305348, 7.002556], [0.492429, 2.016663, 9.58265], [-0.999114, 3.457074, 8.361541], [11.473487, 1.441391, 7.000841], [3.98719, 1.157996, 9.586994], [2.493804, 2.592675, 8.360496], [1.995042, 0.576984, 7.000324], [7.483136, 0.286304, 9.592613], [5.987635, 1.729344, 8.363301], [-0.996228, 10.946415, 7.002221], [4.488691, 10.651659, 9.580459], [9.478415, 0.864646, 8.361523], [2.494834, 10.081166, 7.000812], [-4.988546, 9.796215, 9.574665], [-0.001304, 0.000509, 8.356295], [5.986579, 9.21671, 7.000068], [8.956481, 0.17068, 15.925187], [10.038806, 2.042716, 14.541836], [7.877136, 2.044479, 12.920096], [5.714462, 5.786306, 15.925386], [6.794898, 7.658455, 14.54102], [4.627717, 7.662579, 12.930676], [5.716289, 2.041709, 15.927001], [6.795213, 3.914264, 14.542642], [4.633907, 3.914328, 12.921544], [-0.770323, 9.530662, 15.926641], [6.796548, 0.169803, 14.542264], [4.637301, 0.165595, 12.927477], [2.470973, 7.658662, 15.927045], [3.552804, 9.531515, 14.541097], [1.389404, 9.533541, 12.922417], [2.473449, 3.916239, 15.926577], [3.552035, 5.786587, 14.541081], [1.391357, 5.788169, 12.919827], [2.473948, 0.170433, 15.925679], [3.553311, 2.040891, 14.541757], [1.397373, 2.043444, 12.932088], [-0.769817, 5.786409, 15.924841], [0.310295, 7.658418, 14.539904], [-1.853123, 7.654302, 12.924442], [-0.769618, 2.043173, 15.927559], [0.30964, 3.914608, 14.54033], [-1.849587, 3.916738, 12.92261], [5.713952, 9.531718, 15.927199], [0.310283, 0.170461, 14.540822], [11.120859, 0.176613, 12.935091], [-4.012534, 7.65582, 15.927618], [-2.932754, 9.530675, 14.540834], [-5.095894, 9.529268, 12.94246], [8.958422, 3.914137, 15.926526], [-2.933433, 5.787612, 14.541459], [7.871988, 5.784722, 12.92658]]}}, "run_times": ["r²SCAN+rVV10 relaxation of a free sheet in VASP, on 9×9 k-points, 2 runs (3 atoms): 334 to 398 s each on 16 vCPUs (AMD EPYC, Intel Xeon).", "r²SCAN and HSE06 bands of a free sheet in VASP, on 18×18 k-points (3 atoms): 274 s on 16 vCPUs (AMD EPYC).", "r²SCAN bands of a free sheet with spin–orbit coupling in VASP, on 36×36 k-points (3 atoms): 374 s on 16 vCPUs (Intel Xeon).", "r²SCAN and HSE06 bands of a free sheet in VASP, on 12×12 k-points (3 atoms): 125 s on 16 vCPUs (Intel Xeon).", "r²SCAN bands of a free sheet with spin–orbit coupling in VASP, on 24×24 k-points (3 atoms): 272 s on 16 vCPUs (AMD EPYC).", "r²SCAN+rVV10 search for the stack's spacing in VASP, on 2×2 k-points (75 atoms): 909 s on 60 vCPUs (AMD EPYC).", "r²SCAN+rVV10 relaxation of the stack in VASP, on 2×2 k-points (75 atoms): 1,763 s on 60 vCPUs (AMD EPYC).", "r²SCAN+rVV10 energy and dipole of the stack in VASP, on 2×2 k-points (75 atoms): 1,177 s on 60 vCPUs (AMD EPYC).", "r²SCAN+rVV10 energy and dipole of the stack's lower sheet in VASP, on 2×2 k-points (39 atoms): 704 s on 60 vCPUs (AMD EPYC).", "r²SCAN+rVV10 energy and dipole of the stack's upper sheet in VASP, on 2×2 k-points (36 atoms): 783 s on 60 vCPUs (AMD EPYC)."]}